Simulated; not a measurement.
{"formula": "RbMn(CO3)2", "space_group": "P-1", "property": "electric field gradients and quadrupole couplings", "method": {"name": "r²SCAN+U (U = 1.7 eV on Mn)", "program": "dft", "known_error": "In our tests on 74 crystals, none a known magnet or with a U, 83 quadrupole couplings lay typically 10% from the measured ones, but small ones can be far off, and in four salts with nearly degenerate d orbitals Fe's Mössbauer splittings were mostly 1.6 to 3 times too large."}, "notes": ["The gradients are for atoms at rest. Vzz is the tensor's principal value of largest size. A coupling is the size of eQVzz/h, for the isotope's tabulated quadrupole moment Q (Stone, IAEA, INDC(NDS)-0833, 2021). A site's number counts its element's sites in the structure's order.", "The gradients are those of the magnetic state, whose order, uneven filling of the orbitals or slight distortion can give a site a gradient or an asymmetry that the structure's symmetry forbids. Where it makes a site's atoms differ, the largest is given. An NQR line leaves out the hyperfine field of that order, which would split it.", "The remaining notes are on the crystal's structure and ground state.", "In our tests on oxides, the gap in r²SCAN with a U missed measured ones by 0.5 eV on average, and was about as often too wide as too narrow.", "r²SCAN+U can choose the wrong magnetic order, or give one to a crystal that really has none."], "caution": "Some of these results are doubtful; see the notes after them.", "structure": {"cell": {"a": 4.705, "b": 4.919, "c": 6.917, "alpha": 92.51, "beta": 107.42, "gamma": 118.16}, "sites": [["Rb", "1a", 0, 0, 0], ["Mn", "1g", 0, 0.5, 0.5], ["C", "2i", 0.449, 0.2416, 0.6753], ["O", "2i", 0.2066, 0.2975, 0.6798], ["O", "2i", 0.2696, 0.5244, 0.331], ["O", "2i", 0.4165, 0.9764, 0.6953]], "relaxed_in": "r²SCAN+U (U = 1.7 eV on Mn)", "starting_structure": "a guess, made by putting other elements into another crystal's structure, and relaxing or resizing it with learned potentials"}, "values": {"sites": {"Rb": {"Vzz_1e21_V_per_m2": -8.28, "asymmetry": 0.19, "isotope": "87Rb", "quadrupole_coupling_size_MHz": 26.7, "highest_NQR_line_MHz": 13.4}, "Mn": {"Vzz_1e21_V_per_m2": -3.37, "asymmetry": 0.15, "Vzz_axis": "at 80° to its shortest bond (to O)", "isotope": "55Mn", "quadrupole_coupling_size_MHz": 26.9, "highest_NQR_line_MHz": 8.02}, "C": {"Vzz_1e21_V_per_m2": 2.88, "asymmetry": 0.34}, "O1": {"Vzz_1e21_V_per_m2": 12.8, "asymmetry": 0.77, "isotope": "17O", "quadrupole_coupling_size_MHz": 7.92, "highest_NQR_line_MHz": 2.17}, "O2": {"Vzz_1e21_V_per_m2": 13.0, "asymmetry": 0.87, "isotope": "17O", "quadrupole_coupling_size_MHz": 8.05, "highest_NQR_line_MHz": 2.17}, "O3": {"Vzz_1e21_V_per_m2": -13.1, "asymmetry": 0.76, "isotope": "17O", "quadrupole_coupling_size_MHz": 8.1, "highest_NQR_line_MHz": 2.23}}}, "ground_state": {"method": "r²SCAN+U", "program": "dft", "energy_above_hull_meV_per_atom": 0, "magnetic_order": "antiferromagnetic"}, "notes_on_the_results": {"notes": ["By Löwdin's projections, Mn's d orbitals hold 4.96 electrons, and dxy + dx²−y² − (dxz + dyz)/2 − dz² is −0.39, with z along the axis of Vzz. These counts move charge from anions to cations, so they compare only between sites with like neighbours, and to about 0.03 electron. A positive imbalance makes Vzz more positive, but uneven p orbitals, which aren't counted, often outweigh it.", "Where the asymmetry is near 1, Vzz's sign and axis say little.", "The remaining notes are on the crystal's structure and ground state.", "Learned potentials relaxed some other structures of this formula and put them higher, and DFT didn't calculate them, so one may still be lower.", "The electrons with a U may settle in several states, and this is the lowest that a search found in this cell."]}, "run_times": {"this_property": ["r²SCAN+U single point with electric field gradients (20 atoms, 160 k-points, spin-polarised): 29 s on 16 vCPUs (Intel Xeon).", "r²SCAN+U single point (20 atoms, 160 k-points, spin-polarised): 35 s on 16 vCPUs (Intel Xeon).", "Together these used 17 vCPU-minutes."]}}